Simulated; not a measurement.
{"fragment": "H", "formula": "H", "covered_by": "CH3*, 8 in the cell, or 8.5 a nm²", "face": "NiAl(110)", "about": "Part of a network of reactions for the thermal atomic layer deposition of NiAl on itself. The slab was cut from the crystal at rev-vdW-DF2's lattice (a = 2.881 Å), and is 6.2 Å thick, with its lowest 50% of atoms held and Al and Ni outermost. In rev-vdW-DF2 it had the lowest surface energy of 8 endings of 5 low-index faces that aren't polar, each in its smallest cell, at chemical potentials midway between those of the film's equilibria with its two neighbouring solids. In rev-vdW-DF2's tests of this slab with Cl, CO and an adatom, a finer k-mesh than the energies' moved an energy of adsorption by up to 0.02 eV (1.2%), a wider cell (where the site was the same) by 0.01 eV (1.1%), and more held layers by 0.04 eV (2.9%), where the percentages are of those energies' mean size.", "method": "Plane-wave PAW DFT in our DFT code. rev-vdW-DF2 made the structures and vibrations, from starts that learned potentials proposed, and r²SCAN+rVV10, optB88-vdW and RPBE are single points on those structures. optB88-vdW is close kin to rev-vdW-DF2, so their agreement shows little. RPBE has no dispersion, so it binds large fragments too weakly, to the slab and to each other. A star marks what is adsorbed. Energies are electronic, with no zero-point energy unless they say so. PET-MAD ran with D3 dispersion. The slab is Al32Ni32, with its lowest 32 atoms held, in a cell of 0.94 nm² by 22.5 Å, with a dipole correction. Its k-mesh is 2×2 shifted for structures and 3×3 for energies, which are extrapolated from a Gaussian smearing of 0.2 eV. Each energy had a search for lower electronic states. rev-vdW-DF2's also tested for a magnet, and the other methods have spin only where it found one. In a bond or a structure the slab's atoms are marked (s) and the layer's (l), and z is from the slab's highest atom under the layer alone. Atoms count as bonded within 1.22 times the sum of their covalent radii plus 0.1 Å, and hollows of different stacking aren't told apart. Wavenumbers are with the slab held still, so by the reduced mass the stretch of a bond to one of its atoms is too low, by up to about half where that atom is much the lighter. The layer is held still too, so the stretch of a heavy atom's bond to one of its light atoms can be several times too low. The layer's copies are spectators, and whatever the equation names is added to them. Every structure has that same count, which stay whole on the slab but are arranged anew, and its energy is taken against the layer alone, as its own search arranged it, which needn't be the lowest way. What is added can squeeze the spectators into the rest of a small cell, which can cost more than on a wide face at this coverage. Only a metal atom that is added, bare or in a complex, may bond to spectators, and not if one of its ligands is their like. Any other bond to one counts as another species, and so as another step. Whether such a layer would form, or last at a process's temperature, isn't tested here.", "the_layer_alone_in_rev-vdW-DF2": {"copies_by_their_bonds": {"C to 1 Al and 2 Ni": 4, "C to 1 Al": 4}}, "known_errors": ["Against 9 binding energies of H, O and small molecules on Ru, Rh and Ir, derived from measurements, the mean absolute error was 0.33 eV (29% of the mean size) in rev-vdW-DF2, 0.49 (43%) in r²SCAN+rVV10, 0.33 (29%) in optB88-vdW and 0.29 (25%) in RPBE. In rev-vdW-DF2, all of them were too strong. RPBE's error is mostly that of NH₃ and two alkanes, which it binds too weakly or not at all. In rev-vdW-DF2, 7 differences between them of over 0.2 eV (0.61 on average) were 25% off, and 100% had the right sign. So rev-vdW-DF2 missed our pass mark (0.2 eV and 25%, with differences under 50% off and 85% right in sign). Trends between faces are barely tested. No measured case had a halogen, a precursor or a large ligand, or was on Mo or a compound.", "That check is of clean faces. Among spectators only two values were checked, water's binding among O on Ru and CO's barrier to burning among O on Rh (with 0.44 of a layer, against the measured 0.5), and the mean absolute error was 0.18 eV (20% of the mean size) in rev-vdW-DF2, 0.33 (37%) in r²SCAN+rVV10, 0.18 (21%) in optB88-vdW and 0.27 (30%) in RPBE. These are too few for a pass.", "A lower arrangement may exist. A fragment that is no step's reactant has seldom had such a start.", "Of 161 random states and tops on covered faces, a search twice as long from another seed found one lower by over 0.1 eV for 29 (18%), by 1.12 eV at most, and only a higher one for 25. It found one for 1 of the 2 that had none.", "In 14 random cases with no spin in the narrower cells, VASP's r²SCAN+rVV10 gave the saddles' heights over their two ends within 0.008 eV of this program's on average (1.0% of their mean size), and 0.04 eV at worst."], "search": "The learned potential PET-MAD relaxed 56 starts, and then 32 changes to the lowest. Another learned potential relaxed the lowest again. DFT relaxed 3 of the proposed structures.", "reaction": "0.5 H2(g) → H*", "its_energy_eV": {"covered": {"rev-vdW-DF2": -0.2, "r²SCAN+rVV10": -0.28, "optB88-vdW": -0.17, "RPBE": -0.05, "range": "0.23 eV, 131% of their mean size (0.11 eV without RPBE)", "signs": "agree"}, "clean": {"rev-vdW-DF2": -0.31, "r²SCAN+rVV10": -0.45, "optB88-vdW": -0.25, "RPBE": -0.18}}, "rise_from_the_clean_face_eV": {"rev-vdW-DF2": 0.11, "r²SCAN+rVV10": 0.17, "optB88-vdW": 0.08, "RPBE": 0.13, "range": "0.09 eV, 73% of their mean size (0.09 eV without RPBE)", "signs": "agree"}, "in_rev-vdW-DF2": {"bonded": "H to 2 Ni", "bonded_on_the_clean_face": "H to 1 Al and 2 Ni", "bonds_to_the_slab_Å": {"H1–Ni(s)": [1.65, 1.65]}, "bader_charge_e": -0.41, "work_function_eV": {"the_layer_alone": 4.11, "with_it": 4.14}, "wavenumbers_cm-1": "550 1125 1317", "to_the_nearest_spectators_Å": ["H1–H(l) 2.39", "H1–H(l) 2.42", "H1–H(l) 2.42"], "structure_Å": "H1 0.00 0.00 0.47; Ni(s) -0.76 -1.20 -0.37; Ni(s) 0.88 1.12 -0.37; H(l) 0.99 -0.72 2.52; H(l) 1.31 1.56 1.78; H(l) -1.04 -1.75 1.77"}, "run_times": ["a search for a fragment's layers with the learned potential PET-MAD (128 atoms): 3,520 s on 16 vCPUs (AMD EPYC).", "anneals by molecular dynamics, and relaxations with a learned potential, and not DFT (96 atoms): 112 s on one shared H100.", "relaxations with a learned potential, and not DFT, 2 runs (96 to 97 atoms): 2 to 3 s each on one shared H100.", "rev-vdW-DF2 relaxation of a slab in our DFT code, 8 runs (96 to 97 atoms): 31 to 127 s each on 16 vCPUs (AMD EPYC, Intel Xeon).", "rev-vdW-DF2 single point on a slab in our DFT code, with a search for lower electronic states, 3 runs (96 to 97 atoms): 23 to 517 s each on 16 vCPUs (AMD EPYC, Intel Xeon).", "a search for a fragment's poses with the learned potential PET-MAD (65 atoms): 31 s on 16 vCPUs (AMD EPYC).", "a search for a fragment's poses among spectators with the learned potential PET-MAD (97 atoms): 270 s on 16 vCPUs (Intel Xeon).", "r²SCAN+rVV10 single point on a slab in our DFT code, with a search for lower electronic states, 2 runs (96 to 97 atoms): 78 to 82 s each on 16 vCPUs (AMD EPYC).", "optB88-vdW single point on a slab in our DFT code, with a search for lower electronic states, 2 runs (96 to 97 atoms): 27 to 130 s each on 16 vCPUs (AMD EPYC, Intel Xeon).", "RPBE single point on a slab in our DFT code, with a search for lower electronic states, 2 runs (96 to 97 atoms): 20 to 28 s each on 16 vCPUs (AMD EPYC).", "rev-vdW-DF2 force constants of an adsorbate by finite differences in our DFT code (97 atoms): 75 s on 16 vCPUs (Intel Xeon)."]}